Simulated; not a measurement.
{"formula": "ZrAu", "space_group": "P4/nmm", "property": "Bader charges", "method": {"name": "r²SCAN, with Bader's analysis of the density", "program": "our DFT code", "known_error": "In our tests on over 100 crystals, our DFT code's and VASP's mean charges of an element differed by 0.01 e in the median, and by about 0.3 e at most, in perchlorates, where our DFT code's match a calculation with all the electrons."}, "notes": ["A Bader charge is not an oxidation state: in a salt it's usually smaller, and in an alloy it also counts how the atoms share the space.", "Our own script averages the atoms' charges, and gives any maximum of the density on a bond between two like atoms of a non-metal or metalloid to those atoms.", "Electrons between the atoms, as in an electride, count as an atom's unless the density has a maximum there.", "The values leave out spin–orbit coupling."], "structure": {"origin_choice": 2, "cell": {"a": 3.54, "c": 6.357}, "sites": [["Zr", "2c", 0.25, 0.25, 0.1512], ["Au", "2c", 0.25, 0.25, 0.6274]], "relaxed_in": "r²SCAN", "starting_structure": "a calculated one from the Open Quantum Materials Database"}, "values": {"mean_charges_e": {"Zr": 1.15, "Au": -1.07}, "mean_basin_volumes_Å3": {"Zr": 16.6, "Au": 22.7}, "electrons_outside_the_atoms_per_formula_unit": 0.08}, "ground_state": {"method": "r²SCAN", "program": "our DFT code", "energy_above_hull_meV_per_atom": 0, "magnetic_order": "none"}, "notes_on_the_results": {"notes": ["The density has maxima away from the nuclei, whose 0.08 electrons per formula unit belong to no atom."]}, "run_times": {"this_property": ["Our DFT code, r²SCAN single point with Bader charges (4 atoms, 2,700 k-points): 27 s on 4 vCPUs (AMD EPYC)."]}}